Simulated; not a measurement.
{"formula": "Mg5CdS6", "space_group": "C2/m", "property": "point defect", "of": {"defect": "interstitial S"}, "method": {"name": "HSE06 supercell at one k-point, with the atoms held where r²SCAN left them after a search in PBEsol, and corrected for its size", "program": "VASP 6.6.1, with our DFT code for the band gap and the permittivities, and pydefect 0.10.1 for the correction", "known_error": "This sort of defect wasn't checked systematically, but donors' levels deeper than 0.1 eV were 0.3 eV from measured ones on average, and anion vacancies' 0.5 eV."}, "notes": ["Charges from +2 to −2 were calculated, in a supercell of 48 atoms whose images lie 9.8 Å apart. There, at one mean-value k-point, away from Γ, VASP relaxed 16 defect structures with PBEsol, and then, with r²SCAN, the best at each charge that the defect held. A relaxation stops, often at its first step in the second functional, once it is predicted to gain under 4 meV more in the first or 8 meV in the second, and that gain is counted. One that runs out of steps may have up to 50 meV left. The size correction (after Kumagai and Oba) uses a static permittivity of 16.6 to 16.9 by axis.", "Each charge's spin was chosen at a k-point that splits degenerate levels, and in PBEsol unless another came close there, so a higher one may be the true one. Only its likeliest places were calculated, so a lower one may have been missed. Only the nearest neighbours are listed, so longer bonds may be left out.", "The remaining notes are on the crystal's structure and ground state.", "The gap in r²SCAN is typically 20 to 30% too narrow, by our tests."], "caution": "Some of these results are doubtful; see the notes after them.", "structure": {"cell": {"a": 6.436, "b": 11.143, "c": 6.434, "beta": 109.52}, "sites": [["Mg", "2a", 0, 0, 0], ["Mg", "4g", 0, 0.3349, 0], ["Mg", "4h", 0, 0.1674, 0.5], ["Cd", "2d", 0, 0.5, 0.5], ["S", "4i", 0.244, 0, 0.7561], ["S", "8j", 0.2448, 0.1704, 0.2466]], "relaxed_in": "r²SCAN", "starting_structure": "a calculated one from the Alexandria database"}, "values": {"host_band_gap_eV": 3.06, "stable_charges": [1, 0], "transition_levels": [{"charges": "+1/0", "above_valence_band_eV": 0.28, "below_conduction_band_eV": 2.79}]}, "ground_state": {"method": "r²SCAN", "program": "our DFT code", "energy_above_hull_meV_per_atom": 26, "magnetic_order": "none"}, "notes_on_the_results": {"notes": ["VASP then ran HSE06 on three of the defect's structures and on the perfect cell, with the atoms held. Those are the states that were stable in r²SCAN or might become so, and the hybrid hasn't tested any other charge. The valence-band top is the perfect cell's highest level, moved by r²SCAN's step from its k-point to the true top, and the gap of 3.1 eV is HSE06's by our DFT code.", "As the Fermi level rises through the gap, the defect's charge goes from +1 to 0. (+1/0) lies 0.28 eV above the valence-band top and 2.79 eV below the conduction-band bottom. No negative state was found to be stable in the gap.", "Counting from the valence-band top, the study from r²SCAN's energies, in the same gap, has (+2/+1) at 0.08 eV; (+1/0) at 0.50 eV.", "At a charge of 0, it has 1 S at 1.99 Å and 2 Mg at 2.42 Å, and one S atom has moved 1.0 Å away from it. At a charge of +1, with one unpaired electron and 55% of the atoms' spin on two S, it has 1 S at 1.97 Å, and one S atom has moved 1.0 Å away from it.", "HSE06 often makes so wide a gap too narrow, by a few tenths of an eV or, in the widest, by over 2 eV, so levels may lie further from one edge or both than is given, and one just inside the true gap may be missed."]}, "run_times": {"this_property": ["Our DFT code, r²SCAN single point (12 atoms, 36 k-points): 10 s on 4 vCPUs (AMD EPYC).", "Our DFT code, HSE06 single point with band energies (12 atoms, 36 k-points, bands at 3 k-points): 44 s on 16 vCPUs (AMD EPYC).", "Our DFT code, r²SCAN single point with band energies (12 atoms, 100 k-points, bands at 4 k-points): 17 s on 4 vCPUs (AMD EPYC).", "Our DFT code, r²SCAN DFPT Γ-point phonons, permittivity and Born charges with their ground state (12 atoms, 80 k-points, further k-points of its own for the field's response): 46 s on 16 vCPUs (AMD EPYC).", "pydefect, finite-size charge corrections, 17 runs: 2 to 3 s each on 4 vCPUs (AMD EPYC), summing to 40 s.", "Its runs, timed or not, include those on the perfect crystal, and the semilocal search for the defect's structures."]}}